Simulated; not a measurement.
{"step": "RhCp(CO)2* + H* → Rh(CO)2* + CpH*", "abbreviations": {"CpH": "cyclopentadiene, C5H6", "Cp": "cyclopentadienyl, C5H5"}, "face": "RhAl(110)", "about": "Part of a network of reactions for the thermal atomic layer deposition of RhAl on itself. The slab was cut from the crystal at rev-vdW-DF2's lattice (a = 2.990 Å), and is 6.4 Å thick, with its lowest 50% of atoms held and Al and Rh outermost. In rev-vdW-DF2 it had the lowest surface energy of 8 endings of 5 low-index faces that aren't polar, each in its smallest cell, at chemical potentials midway between those of the film's equilibria with its two neighbouring solids. In rev-vdW-DF2's tests of this slab with Cl, CO and an adatom, a finer k-mesh than the energies' moved an energy of adsorption by up to 0.04 eV (2.3%), a wider cell (where the site was the same) by 0.009 eV (0.5%), and more held layers by 0.06 eV (3.7%), where the percentages are of those energies' mean size.", "method": "Plane-wave PAW DFT in our DFT code. rev-vdW-DF2 made the structures and vibrations, from starts that learned potentials proposed, and r²SCAN+rVV10, optB88-vdW and RPBE are single points on those structures. optB88-vdW is close kin to rev-vdW-DF2, so their agreement shows little, and RPBE has no dispersion, so it binds large fragments too weakly. A star marks what is adsorbed. Each fragment is alone in its cell on a clean face, where a film that grows is crowded and rough. Energies are electronic, with no zero-point energy unless they say so. The slab is Al56Rh56, with its lowest 56 atoms held, in a cell of 1.77 nm² by 25 Å, with a dipole correction. Its k-mesh is 2×2 shifted for structures and 2×2 shifted for energies, which are extrapolated from a Gaussian smearing of 0.2 eV. Each energy had a search for lower electronic states. rev-vdW-DF2's also tested for a magnet, and the other methods have spin only where it found one. Wavenumbers are with the slab held still, so by the reduced mass the stretch of a bond to one of its atoms is too low, by up to about half where that atom is much the lighter. Reactants and products are each at their lowest found, and apart, from runs that aren't among those timed here. For a metal complex that any cycle doses, a whole silane, H2, O2, O3 and N2O, that is only among the forms in which it lands from the gas. Atoms count as bonded within 1.22 times the sum of their covalent radii plus 0.1 Å, and hollows of different stacking aren't told apart.", "search": "The learned potential PET-MAD began 64 scans, and refined the lowest. Another learned potential climbed from 32 copies of the lowest tops. DFT tried 3 of the lowest paths, and a lower one may exist. Moves between sites and conformers are taken to be faster than the step. One calculator jumped between all these structures, which is the likely cause of any warning on its trajectory's energy.", "known_errors": ["Against 15 barriers of small molecules on Ru, Rh, Ir and NiAl, derived from measurements (three are those of functionals that match molecular beams, one of them RPBE), the mean absolute error was 0.41 eV (46% of the mean size) in rev-vdW-DF2, 0.50 (55%) in r²SCAN+rVV10, 0.35 (39%) in optB88-vdW and 0.16 (18%) in RPBE. On average rev-vdW-DF2 put the 7 from the gas 0.56 eV (77%) too low, the 5 splittings on the surface 0.29 eV (31%) too low and the 3 recombinations 0.28 eV (22%) too high. In rev-vdW-DF2, 29 differences between them of over 0.2 eV (0.87 on average) were 58% off, and 86% had the right sign. So rev-vdW-DF2 missed our pass mark (0.2 eV and 25%, with differences under 50% off and 85% right in sign). RPBE met it. Trends between faces are barely tested. No measured case had a halogen, a precursor or a large ligand, or was on Mo or a silicide.", "In all 26 whole reactions that were checked against tabulated enthalpies (of metal halides, carbonyls and RuO₄), all four methods put the way from the gaseous precursor to the film too far uphill, by a mean 1.6 to 1.9 eV a molecule (47% to 57% of the mean size). Their spread doesn't show this error, and how it's shared among the steps is unknown.", "A random 162 steps were searched again on PET-MAD alone, about three times as hard and from another seed. In rev-vdW-DF2 its top was over 0.1 eV lower (about 14% of a typical barrier) in 24, and that much higher in 11. Only 10 of the lower ones were converged saddles that lead to the products, and those were at most 0.5 eV lower.", "As a test of the program alone, VASP made r²SCAN+rVV10 single points on the same structures for 1099 steps of smaller fragments without spin. Its barriers differed from our DFT code's by a mean 0.004 eV (0.6% of their mean size), and by at most 0.03."], "outcome": "The top is a saddle that was converged on DFT's forces, with a negative curvature along its mode. DFT relaxations from its two sides gave the structures before and after it. Those could stop at 0.05 eV/Å, so either may be a shelf and no true minimum. It's the highest point of a path of several stages, not all of which DFT followed.", "top_above_the_reactants_eV": {"rev-vdW-DF2": 1.06, "r²SCAN+rVV10": 1.17, "optB88-vdW": 0.99, "RPBE": 1.19, "range": "0.20 eV, 18% of their mean size (0.18 eV without RPBE)"}, "reaction_energy_eV": {"rev-vdW-DF2": -0.46, "r²SCAN+rVV10": -0.45, "optB88-vdW": -0.42, "RPBE": -0.27, "range": "0.19 eV, 48% of their mean size (0.04 eV without RPBE)", "signs": "agree"}, "rates": {"about": "By transition-state theory, at kT/h over the highest in free energy of the top and the two sides, with no tunnelling, diffusion or count of equivalent paths. Where two fragments meet, a constant is per site, and is to be multiplied by both coverages. The adsorbate's atoms vibrate harmonically on a rigid slab, with imaginary modes and those under 50 cm⁻¹ raised to that, which understates the entropy of what is loosely bound.", "°C": [200, 300, 400], "forward": {"rev-vdW-DF2_zero_point_change_to_the_top_eV": 0.08, "rev-vdW-DF2_prefactor_over_the_top_at_300_°C_per_s": "7.3e+12", "log10_rate_constant_per_s": {"rev-vdW-DF2": [0.7, 2.9, 4.4], "r²SCAN+rVV10": [-0.5, 1.9, 3.5], "optB88-vdW": [1.5, 3.5, 4.9], "RPBE": [-0.6, 1.7, 3.4], "range": [2.1, 1.8, 1.5], "range_without_RPBE": [2.0, 1.6, 1.4]}}, "backward": {"rev-vdW-DF2_zero_point_change_to_the_top_eV": -0.03, "rev-vdW-DF2_prefactor_over_the_top_at_300_°C_per_s": "1.6e+13", "log10_rate_constant_per_s": {"rev-vdW-DF2": [-2.8, 0.1, 2.0], "r²SCAN+rVV10": [-3.8, -0.8, 1.3], "optB88-vdW": [-1.6, 1.0, 2.9], "RPBE": [-2.0, 0.7, 2.6], "range": [2.2, 1.8, 1.6], "range_without_RPBE": [2.2, 1.8, 1.6]}}}, "in_rev-vdW-DF2": {"apart": {"RhCp(CO)2*": "Rh to 1 Al and 2 Rh; C to 1 Rh (×2)", "H*": "H to 1 Al and 2 Rh", "Rh(CO)2*": "Rh to 2 Al and 2 Rh; C to 1 Rh (×2)", "CpH*": "C to 1 Rh (×4)"}, "along_the_path": {"before": {"eV_against_the_top_on_the_structures_mesh": -0.91, "parting_Rh1–C6_Å": 2.18, "forming_C8–H16_Å": 1.12, "bonded": "Rh to 1 Al and 2 Rh; C to 1 Rh (×4)"}, "top": {"eV_against_the_top_on_the_structures_mesh": 0.0, "parting_Rh1–C6_Å": 3.48, "forming_C8–H16_Å": 1.13, "bonded": "Rh to 2 Al and 2 Rh; C to 1 Rh (×4)"}, "after": {"eV_against_the_top_on_the_structures_mesh": -0.01, "parting_Rh1–C6_Å": 3.88, "forming_C8–H16_Å": 1.13, "bonded": "Rh to 1 Al and 2 Rh; C to 1 Rh (×4)"}}, "at_the_top": {"bonds_to_the_slab_Å": {"Rh1–Rh(s)": [2.59, 2.6], "Rh1–Al(s)": [2.62, 2.88], "C2–Rh(s)": [2.28], "C10–Rh(s)": [2.27], "C12–Rh(s)": [2.08], "C14–Rh(s)": [2.1]}, "own_bonds_Å": {"C2–C4": 1.46, "C4–C6": 1.36, "C6–C8": 1.49, "C2–C10": 1.43, "C8–C10": 1.53, "Rh1–C12": 1.98, "C12–O13": 1.18, "Rh1–C14": 1.98, "C14–O15": 1.18}, "bader_charge_e": -1.07, "bader_charges_e": {"Rh1": -0.23, "C2": -0.1, "C4": -0.04, "C6": -0.06, "C8": 0.01, "C10": -0.18, "C12": 0.74, "O13": -1.11, "C14": 0.76, "O15": -1.11}, "work_function_eV": {"clean": 5.02, "with_it": 4.76}, "d_band_centre_of_the_bonded_atoms_when_clean_eV": -1.62, "largest_move_of_a_slab_atom_Å": 0.23, "wavenumbers_cm-1": "25 47 54 69 78 95 105 150 153 186 193 206 256 296 378 385 415 431 446 507 536 706 740 787 811 861 876 932 934 970 1019 1058 1082 1091 1218 1245 1320 1344 1355 1534 1765 1808 2600 2926 2991 3076 3100 3132", "structure_Å": "Rh1 0.00 0.00 1.88; C2 -0.95 4.55 2.30; H3 -0.31 5.43 2.41; C4 -0.65 3.31 3.02; H5 0.35 3.02 3.34; C6 -1.80 2.63 3.27; H7 -1.88 1.67 3.79; C8 -2.98 3.37 2.73; H9 -3.68 3.67 3.52; C10 -2.36 4.61 2.08; H11 -2.87 5.57 2.22; C12 1.63 1.13 1.97; O13 2.36 1.58 2.78; C14 -1.68 -1.05 2.01; O15 -2.41 -1.50 2.82; H16 -3.60 2.73 2.04; Al(s) 1.12 -1.60 0.14; Al(s) -1.28 1.80 0.03; Rh(s) 1.27 1.13 -0.08; Rh(s) -1.49 -0.81 -0.07; Rh(s) -1.34 4.41 0.05"}}, "notes": ["Whatever has over nine atoms other than H is in a wider cell than the rest. Each energy is taken against its own cell's clean slab."], "doubts": ["Some of these results are doubtful; see the notes after them."], "notes_on_the_results": {"doubts": ["On a rigid slab the saddle has no imaginary mode, so its lowest one is left out of the rates."]}, "run_times": ["a search for a fragment's poses with the learned potential PET-MAD (127 atoms): 1,588 s on 16 vCPUs (Intel Xeon).", "a search for a step's saddles with the learned potential PET-MAD (128 atoms): 5,299 s on 16 vCPUs (AMD EPYC).", "rev-vdW-DF2 search for a saddle and its ends in our DFT code, with the learned potential PET-MAD choosing the steps (128 atoms): 2,328 s on 16 vCPUs (AMD EPYC).", "rev-vdW-DF2 relaxation of a slab in our DFT code (112 atoms): 67 s on 16 vCPUs (AMD EPYC).", "rev-vdW-DF2 single point on a slab in our DFT code, with a search for lower electronic states, 3 runs (112 to 128 atoms): 44 to 648 s each on 16 vCPUs (AMD EPYC).", "r²SCAN+rVV10 single point on a slab in our DFT code, with a search for lower electronic states, 2 runs (112 to 128 atoms): 207 to 302 s each on 16 vCPUs (AMD EPYC, Intel Xeon).", "optB88-vdW single point on a slab in our DFT code, with a search for lower electronic states, 2 runs (112 to 128 atoms): 49 to 58 s each on 16 vCPUs (AMD EPYC).", "RPBE single point on a slab in our DFT code, with a search for lower electronic states, 2 runs (112 to 128 atoms): 44 to 45 s each on 16 vCPUs (AMD EPYC).", "searches for saddles and their ends with a learned potential, and not DFT (128 atoms): 11 s on one shared H100.", "rev-vdW-DF2 force constants of an adsorbate by finite differences in our DFT code, 3 runs (128 atoms): 892 to 1,247 s each on 16 vCPUs (AMD EPYC, Intel Xeon)."]}